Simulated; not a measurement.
{"formula": "MgZr3N4", "space_group": "I4/mmm", "property": "surface energy and work function", "of": {"face": "(1 0 1)", "termination": "half a plane of MgN, with ZrN at 1.01 Å beneath it as cut"}, "method": {"name": "r²SCAN on a slab", "program": "dft", "known_error": "In our r²SCAN tests, work functions were 0.2 eV too low on average and up to 0.7 (37 faces of 16 crystals), and five elements' mean surface energies within 21% of measurement; compounds' are untested."}, "notes": ["The surface stress is rough: in our test on one face of a metal, it went from 0.8 to 1.9 N/m with the mesh and the thickness.", "The cut leaves half of one plane on each side, and a face that ends in a whole plane can have very different values.", "The slab is bare and stoichiometric. A learned potential (PET-OMat) chose its cut and starting positions, from which r²SCAN relaxed it. A reconstruction may have been missed, and no other thickness was tried."], "caution": "The crystal's structure or ground state is in some doubt; see the notes after the results.", "structure": {"cell": {"a": 4.53, "c": 9.102}, "sites": [["Mg", "2a", 0, 0, 0], ["Zr", "2b", 0, 0, 0.5], ["Zr", "4d", 0, 0.5, 0.25], ["N", "4c", 0, 0.5, 0], ["N", "4e", 0, 0, 0.2465]], "relaxed_in": "r²SCAN", "starting_structure": "a calculated one from the Alexandria database", "slab": {"atoms": 48, "thickness_A": 12.2, "surface_cell": {"a": 4.53, "b": 10.17, "gamma": 90.0}}}, "values": {"surface_energy_J_per_m2": 2.21, "work_function_eV": 2.39, "tensile_surface_stress_averaged_over_directions_N_per_m": 0.9, "outer_atoms_move_out_from_slab_middle_A": {"Mg": -0.09, "N": -0.11}}, "ground_state": {"method": "r²SCAN", "program": "dft", "energy_above_hull_meV_per_atom": 14, "magnetic_order": "none"}, "notes_on_the_results": {"notes": ["The cut breaks 17.4 Zr–N (2.26 to 2.28 Å), 17.4 Zr–Zr (3.20 to 3.21 Å) and 8.7 Mg–N (2.24 to 2.26 Å) bonds per nm², for the two new faces together.", "Another cut of this face gives 2.15 J/m², as the mean of its two sides.", "Another cut of this face gives 2.29 J/m², as the mean of its two sides.", "The remaining notes are on the crystal's structure and ground state.", "The crystal lies 14 meV per atom above another structure of this formula, one from our own calculations in space group Pm-3m."]}, "run_times": {"this_property": ["The learned potential PET-OMat, first guess at the structure, which DFT may not use (8 atoms): 14 s on 4 vCPUs (AMD EPYC).", "The learned potential PET-OMat, screening and relaxations of candidate slabs, 3 runs (at most 112 atoms): from 24 s (1 face) to 2.5 min (12 faces) on 16 vCPUs (AMD EPYC), summing to 3.7 min.", "r²SCAN relaxation in a fixed cell (24 atoms, 64 k-points, cell with vacuum, 6 steps): 45 s on 4 vCPUs (Intel Xeon 6975P-C).", "r²SCAN relaxation in a fixed cell, 4 runs (cell with vacuum): from 28 s (40 atoms, 32 k-points, 6 steps) to 57 s (48 atoms, 32 k-points, 7 steps) on 16 vCPUs (AMD EPYC), summing to 2.4 min.", "r²SCAN single point, 7 runs: from 16 s (40 atoms, 72 k-points, cell with vacuum) to 51 s (48 atoms, 72 k-points, cell with vacuum) on 16 vCPUs (AMD EPYC), summing to 3.2 min.", "r²SCAN single point, 2 runs (8 atoms): 45 s (2,304 k-points) and 64 s (2,160 k-points) on 4 vCPUs.", "Together these used 2.7 vCPU-hours.", "These runs were for 5 cuts of its faces together."]}}